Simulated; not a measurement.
{"formula": "La2YIn3Te6", "space_group": "C2/m", "property": "electronic permittivity and Born charges", "method": {"name": "HSE06 perturbation theory, with the ions held, on the structure from r²SCAN+rVV10", "program": "dft", "known_error": "In our tests of HSE06 on 19 crystals without moments, the electronic permittivity was typically 2% from the measured one, and at worst 35% too low."}, "notes": ["The structure's stability wasn't tested in HSE06.", "The values leave out spin–orbit coupling."], "caution": "Some of these results are doubtful; see the notes after them.", "values": {"electronic_permittivity": null, "refractive_index": null, "principal_refractive_indices": null, "birefringence": null, "reflectance_below_the_gap": null, "electronic_polarisability_Å3_per_formula_unit": null, "electronic_permittivity_tensor": null, "born_charges_e": null}, "structure": {"cell": {"a": 7.831, "b": 13.547, "c": 8.423, "beta": 108.02}, "sites": [["La", "4g", 0, 0.3336, 0], ["Y", "2a", 0, 0, 0], ["In", "2d", 0, 0.5, 0.5], ["In", "4h", 0, 0.1684, 0.5], ["Te", "4i", 0.2449, 0, 0.7694], ["Te", "8j", 0.2364, 0.1609, 0.2265]], "relaxed_in": "r²SCAN+rVV10", "starting_structure": "a calculated one from the Alexandria database"}, "ground_state": {"method": "r²SCAN+rVV10", "program": "dft", "energy_above_hull_meV_per_atom": 84, "magnetic_order": "none"}, "notes_on_the_results": {"notes": ["Those differ slightly, which adds to the error of any difference between the runs, and can by itself fail a check.", "The numbers that follow are only as calculated, and are too unsure to count as results. The response to a field didn't converge with the k-points of our usual mesh, and no finer one was run.", "Electronic permittivity ε∞, with the ions held: 8.95 along b, and from 8.85 to 10.09 in the plane of a and c, with a mean of 9.29. Well below the gap and above the vibrations, the mean gives a refractive index of 3.048, and the birefringence is 0.202.", "Born charges in e, as means over directions: La +3.78 (principal values +2.91, +4.20 and +4.24), Y +3.52 (principal values +3.01, +3.75 and +3.79), In1 +2.44 (principal values +2.01, +2.04 and +3.29), In2 +2.43 (principal values +2.02, +2.02 and +3.26), Te1 −3.05, Te2 −3.07.", "Where the gap without exact exchange is narrow or closed, as it is here, HSE06's electronic permittivity can be far off.", "The remaining notes are on the crystal's structure and ground state.", "In r²SCAN+rVV10, a gap as narrow as this crystal's is often half the real one, or less."]}, "run_times": {"this_property": ["HSE06 single point (12 atoms, 3×3×3 k-mesh): 34 s on 16 vCPUs (Intel Xeon).", "HSE06 DFPT permittivity and Born charges with their ground state (12 atoms, 3×3×3 k-mesh): 19 min on 32 vCPUs (Intel Xeon).", "r²SCAN DFPT permittivity and Born charges with their ground state (12 atoms, 3×3×3 k-mesh): 61 s on 16 vCPUs (AMD EPYC).", "r²SCAN DFPT permittivity and Born charges with their ground state (12 atoms, 63 k-points, further k-points of its own for the field's response): 2.5 min on 16 vCPUs (Intel Xeon).", "Together these used 11 vCPU-hours."]}}